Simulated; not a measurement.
{"step": "acac* + HI* → Hacac* + I*", "abbreviations": {"Hacac": "acetylacetone (enol), C5H8O2", "acac": "acetylacetonate, C5H7O2"}, "face": "Co(0001)", "about": "Part of a network of reactions for the thermal atomic layer deposition of Co on itself. The slab was cut from the crystal at rev-vdW-DF2's lattice (a = 2.478, c = 4.003 Å), and is 6.0 Å thick, with its lowest 50% of atoms held. It's a magnet in rev-vdW-DF2, with up to 1.7 μB on an atom, and the learned potentials that proposed its structures take no spin. In rev-vdW-DF2's tests of this slab with Cl, CO and an adatom, a finer k-mesh than the energies' moved an energy of adsorption by up to 0.02 eV (1.2%), a wider cell (where the site was the same) by 0.01 eV (0.7%), and more held layers by 0.02 eV (0.9%), where the percentages are of those energies' mean size. r²SCAN+rVV10 makes the clean slab a stronger magnet than rev-vdW-DF2 does (1.80 μB an atom against 1.67), and can stand apart on it: counted from CH₄ and H₂, it puts a C atom 0.67 eV higher, against at most 0.13 on the pure metals without spin.", "method": "Plane-wave PAW DFT in our DFT code. rev-vdW-DF2 made the structures and vibrations, from starts that learned potentials proposed, and r²SCAN+rVV10, optB88-vdW and RPBE are single points on those structures. optB88-vdW is close kin to rev-vdW-DF2, so their agreement shows little, and RPBE has no dispersion, so it binds large fragments too weakly. A star marks what is adsorbed. Each fragment is alone in its cell on a clean face, where a film that grows is crowded and rough. Energies are electronic, with no zero-point energy unless they say so. The slab is Co64, with its lowest 32 atoms held, in a cell of 0.85 nm² by 22.5 Å, with a dipole correction. Its k-mesh is 2×2 shifted for structures and 3×3 shifted for energies, which are extrapolated from a Gaussian smearing of 0.2 eV. Each energy had a search for lower electronic states. rev-vdW-DF2's also tested for a magnet, and the other methods have spin only where it found one. Wavenumbers are with the slab held still, so by the reduced mass the stretch of a bond to one of its atoms is too low, by up to about half where that atom is much the lighter. Reactants and products are each at their lowest found, and apart, from runs that aren't among those timed here. Atoms count as bonded within 1.22 times the sum of their covalent radii plus 0.1 Å, and hollows of different stacking aren't told apart.", "search": "The learned potential PET-MAD began 18 scans and 40 guesses with the bonds half made, and refined the lowest, which it also tried at 24 other places. Another learned potential climbed from 32 copies of the lowest tops. DFT tried 4 of the lowest paths, and a lower one may exist. Moves between sites and conformers are taken to be faster than the step. One calculator jumped between all these structures, which is the likely cause of any warning on its trajectory's energy.", "known_errors": ["Against 15 barriers of small molecules on Ru, Rh, Ir and NiAl, derived from measurements (three are those of functionals that match molecular beams, one of them RPBE), the mean absolute error was 0.41 eV (46% of the mean size) in rev-vdW-DF2, 0.50 (55%) in r²SCAN+rVV10, 0.35 (39%) in optB88-vdW and 0.16 (18%) in RPBE. On average rev-vdW-DF2 put the 7 from the gas 0.56 eV (77%) too low, the 5 splittings on the surface 0.29 eV (31%) too low and the 3 recombinations 0.28 eV (22%) too high. In rev-vdW-DF2, 29 differences between them of over 0.2 eV (0.87 on average) were 58% off, and 86% had the right sign. So rev-vdW-DF2 missed our pass mark (0.2 eV and 25%, with differences under 50% off and 85% right in sign). RPBE met it. Trends between faces are barely tested. No measured case had a halogen, a precursor or a large ligand, or was on Mo or a silicide.", "A random 162 steps were searched again on PET-MAD alone, about three times as hard and from another seed. In rev-vdW-DF2 its top was over 0.1 eV lower (about 14% of a typical barrier) in 24, and that much higher in 11. Only 10 of the lower ones were converged saddles that lead to the products, and those were at most 0.5 eV lower.", "As a test of the program alone, VASP made r²SCAN+rVV10 single points on the same structures for 1099 steps of smaller fragments without spin. Its barriers differed from our DFT code's by a mean 0.004 eV (0.6% of their mean size), and by at most 0.03."], "outcome": "On the lowest proposed path DFT found no saddle, and its start relaxed straight to the products. The top is no stationary point: DFT relaxed it with its reacting coordinates held where PET-MAD's path was highest, and with springs on any other bond within the adsorbate that was about to part.", "top_above_the_reactants_eV": {"rev-vdW-DF2": 0.09, "r²SCAN+rVV10": 0.28, "optB88-vdW": 0.07, "RPBE": 0.27, "range": "0.21 eV, 118% of their mean size (0.21 eV without RPBE)"}, "reaction_energy_eV": {"rev-vdW-DF2": -1.39, "r²SCAN+rVV10": -1.3, "optB88-vdW": -1.37, "RPBE": -1.39, "range": "0.09 eV, 7% of their mean size (0.09 eV without RPBE)", "signs": "agree"}, "rates": {"about": "By transition-state theory, at kT/h over the highest in free energy of the top and the two sides, with no tunnelling, diffusion or count of equivalent paths. Where two fragments meet, a constant is per site, and is to be multiplied by both coverages. The adsorbate's atoms vibrate harmonically on a rigid slab, with imaginary modes and those under 50 cm⁻¹ raised to that, which understates the entropy of what is loosely bound.", "°C": [200, 300, 400], "forward": {"rev-vdW-DF2_zero_point_change_to_the_top_eV": -0.02, "rev-vdW-DF2_prefactor_over_the_top_at_300_°C_per_s": "2.7e+12", "log10_rate_constant_per_s": {"rev-vdW-DF2": [11.7, 11.8, 11.9], "r²SCAN+rVV10": [9.6, 10.1, 10.4], "optB88-vdW": [11.9, 12.0, 12.1], "RPBE": [9.7, 10.2, 10.5], "range": [2.3, 1.9, 1.7], "range_without_RPBE": [2.3, 1.9, 1.7]}}, "backward": {"rev-vdW-DF2_zero_point_change_to_the_top_eV": -0.17, "rev-vdW-DF2_prefactor_over_the_top_at_300_°C_per_s": "4.3e+12", "log10_rate_constant_per_s": {"rev-vdW-DF2": [-1.3, 1.2, 2.9], "r²SCAN+rVV10": [-2.5, 0.2, 2.1], "optB88-vdW": [-0.9, 1.5, 3.2], "RPBE": [-3.3, -0.5, 1.5], "range": [2.4, 2.0, 1.7], "range_without_RPBE": [1.6, 1.3, 1.1]}}}, "in_rev-vdW-DF2": {"apart": {"acac*": "C to 1 Co (×2); O to 2 Co (×2); C to 2 Co", "HI*": "I to 2 Co", "Hacac*": "C to 1 Co (×2); O to 2 Co; C to 2 Co", "I*": "I to 3 Co"}, "along_the_path": {"top": {"eV_against_the_top_on_the_structures_mesh": 0.0, "parting_I15–H16_Å": 1.71, "forming_O6–H16_Å": 1.85, "bonded": "C to 1 Co (×2); O to 2 Co (×2); C to 2 Co; I to 2 Co"}, "after": {"eV_against_the_top_on_the_structures_mesh": -1.3, "parting_I15–H16_Å": 2.95, "forming_O6–H16_Å": 0.98, "bonded": "C to 1 Co (×2); C to 2 Co; O to 2 Co; I to 3 Co"}}, "at_the_top": {"bonds_to_the_slab_Å": {"C5–Co(s)": [2.0], "O6–Co(s)": [2.04, 2.15], "C7–Co(s)": [2.25, 2.26], "C9–Co(s)": [2.02], "O14–Co(s)": [1.99, 2.07], "I15–Co(s)": [2.66, 2.87]}, "own_bonds_Å": {"C1–C5": 1.51, "C5–O6": 1.37, "C5–C7": 1.46, "C7–C9": 1.46, "C9–C10": 1.51, "C9–O14": 1.36, "I15–H16": 1.71}, "bader_charge_e": -1.1, "bader_charges_e": {"C1": 0.02, "C5": 0.46, "O6": -1.06, "C7": -0.16, "C9": 0.48, "C10": 0.03, "O14": -1.05, "I15": 0.03}, "work_function_eV": {"clean": 5.21, "with_it": 3.91}, "d_band_centre_of_the_bonded_atoms_when_clean_eV": -1.39, "moment_of_the_cell_μB": {"clean": 106.89, "with_it": 105.32}, "largest_move_of_a_slab_atom_Å": 0.22, "wavenumbers_cm-1": "225i 23 69 71 106 128 138 160 207 215 236 256 267 317 327 364 391 446 474 542 558 616 799 819 885 933 974 990 997 1089 1174 1202 1223 1342 1346 1363 1402 1405 1417 1420 1573 2887 2902 2941 2961 3006 3015 3021", "structure_Å": "C1 0.00 0.00 2.88; H2 -0.72 0.76 2.54; H3 0.99 0.47 2.92; H4 -0.28 -0.31 3.91; C5 0.00 -1.20 1.96; O6 -1.21 -1.79 1.74; C7 1.19 -2.05 1.94; H8 2.07 -1.58 2.40; C9 1.23 -3.51 1.99; C10 2.18 -4.18 2.94; H11 2.38 -5.21 2.62; H12 1.72 -4.22 3.95; H13 3.13 -3.63 3.01; O14 0.11 -4.22 1.69; I15 -4.04 -0.16 2.49; H16 -2.64 -1.11 2.71; Co(s) 0.53 -1.01 0.04; Co(s) -0.90 -3.24 0.18; Co(s) -1.98 -1.07 0.00; Co(s) 1.76 -3.15 0.06; Co(s) 0.43 -5.33 0.06; Co(s) -3.26 1.10 0.03; Co(s) -4.50 -1.05 0.03"}}, "run_times": ["a search for a fragment's poses with the learned potential PET-MAD (78 atoms): 1,031 s on 16 vCPUs (Intel Xeon).", "a search for a step's saddles with the learned potential PET-MAD (80 atoms): 2,535 s on 16 vCPUs (Intel Xeon).", "rev-vdW-DF2 search for a saddle and its ends in our DFT code, with the learned potential PET-MAD choosing the steps, 2 runs (80 atoms): 650 to 5,053 s each on 16 vCPUs (AMD EPYC, Intel Xeon).", "rev-vdW-DF2 relaxation of a slab in our DFT code (64 atoms): 82 s on 16 vCPUs (Intel Xeon).", "rev-vdW-DF2 single point on a slab in our DFT code, with a search for lower electronic states, 3 runs (64 to 80 atoms): 138 to 294 s each on 16 vCPUs (AMD EPYC, Intel Xeon).", "r²SCAN+rVV10 single point on a slab in our DFT code, with a search for lower electronic states, 2 runs (64 to 80 atoms): 241 to 614 s each on 16 vCPUs (AMD EPYC, Intel Xeon).", "optB88-vdW single point on a slab in our DFT code, with a search for lower electronic states, 2 runs (64 to 80 atoms): 277 to 579 s each on 16 vCPUs (Intel Xeon).", "RPBE single point on a slab in our DFT code, with a search for lower electronic states, 2 runs (64 to 80 atoms): 124 to 252 s each on 16 vCPUs (AMD EPYC, Intel Xeon).", "searches for saddles and their ends with a learned potential, and not DFT (80 atoms): 24 s on one shared H100.", "rev-vdW-DF2 force constants of an adsorbate by finite differences in our DFT code, 3 runs (80 atoms): 753 to 1,446 s each on 16 vCPUs (AMD EPYC, Intel Xeon)."]}